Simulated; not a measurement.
{"formula": "Cs2MgCd2Te4", "space_group": "C2/m", "property": "band gap", "method": {"name": "HSE06, without phonons or spin–orbit coupling, but for the values that name the coupling", "program": "dft", "known_error": "In our tests on 150 semiconductors to which it gave 1 to 4 eV, HSE06 missed the measured gap by 0.3 eV on average, and was up to about 1 eV too narrow in ionic ones."}, "notes": ["The change that spin–orbit coupling makes to the gap is from HSE06 made self-consistent with it.", "In our tests on 16 gaps under 4 eV, HSE06 with the coupling was 0.2 eV narrower than measured on average, and it can be 1 eV narrower in an ionic crystal."], "values": {"band_gap_eV": 2.48, "gap_type": "direct", "valence_top_at": "Γ", "conduction_bottom_at": "Γ", "least_direct_gap_eV": 2.48, "band_gap_with_spin_orbit_eV": 2.22, "least_direct_gap_with_spin_orbit_eV": 2.22}, "structure": {"cell": {"a": 17.427, "b": 4.454, "c": 8.757, "beta": 107.32}, "sites": [["Cs", "4i", 0.1239, 0, 0.552], ["Mg", "2a", 0, 0, 0], ["Cd", "4i", 0.3298, 0, 0.0251], ["Te", "4i", 0.2047, 0, 0.1879], ["Te", "4i", 0.4882, 0, 0.2182]], "relaxed_in": "r²SCAN+rVV10", "starting_structure": "a calculated one from the Alexandria database"}, "ground_state": {"method": "r²SCAN+rVV10", "program": "dft", "energy_above_hull_meV_per_atom": 38, "band_gap_eV": 2.08, "band_gap_with_spin_orbit_eV": 1.87, "magnetic_order": "none"}, "run_times": {"this_property": ["HSE06 single point with band energies, 2 runs (9 atoms): 6 s (15 k-points, bands at 1 k-point) and 58 s (36 k-points, bands at 9 k-points) on 16 vCPUs.", "HSE06+SOC single point with band energies (9 atoms, 15 k-points, bands at 1 k-point): 91 s on 16 vCPUs (Intel Xeon).", "Together these used 41 vCPU-minutes."]}}